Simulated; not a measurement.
{"reaction": "Mg(NHtBu)2 → Mg(NH2)(NHtBu) + Me2C=CH2", "what": "Loss of an alkene from NHtBu in bis(tert-butylamido)magnesium, in the gas", "ligands": {"NHtBu": "tert-butylamido", "NH2": "amido"}, "about": "Each species is calculated as one uncharged molecule in vacuum, in its lowest form found, whatever its form in a real solid, liquid or vapour. Molecules are chosen to fill series, and some have never been made.", "series": ["Loss of an alkene from NHtBu in M(NHtBu)2, in the gas", "Loss of an alkene from X in MgX2, in the gas"], "method": {"program": "The DFT code, in Gaussian basis sets, with all electrons and scalar relativity (X2C).", "structures": "Shapes, conformers and spins were searched with the learned potential OrbMol-v2. The lowest few of each spin were then relaxed in PBE0-D3(BJ), which also gave the harmonic vibrations. That used x2c-TZVPPall on C and H, and the energies' basis on other atoms.", "energies": "Single points on those structures, each with a search for lower electronic states, in x2c-TZVPPall (quadruple zeta from K on) with added diffuse functions, and with no counterpoise correction. Open shells are unrestricted, and so is a singlet where that lowers it. Each species has the spin that is lowest in ωB97M-V, which is the main method. ωB97M(2) is a double hybrid.", "CCSD(T)": "On restricted Hartree–Fock orbitals, in x2c-TZVPPall, plus MP2's change on going to x2c-QZVPPall with added diffuse functions. Hf to Hg instead have cc-pwCVTZ-PP and cc-pwCVQZ-PP, with core potentials. The valence is correlated, with any shells just under it, and the rest is frozen. It isn't extrapolated to a complete basis.", "thermal_terms": "An ideal gas at 1 bar, of rigid rotors with PBE0-D3(BJ)'s unscaled harmonic vibrations. The entropy of modes under about 100 cm⁻¹ is damped by Grimme's formula. Only one conformer counts, so entropies and free energies of floppy molecules are rough. All the methods share these terms, and the spin–orbit shift.", "charges_and_bond_orders": "Intrinsic charges and spin populations come from the DFT code's own form of intrinsic atomic orbitals, and bond orders are Wiberg–Mayer indices in similar orbitals.", "spin_orbit_coupling": "Only degenerate radicals' first-order lowering is counted, from their PBE0 orbitals, or for a free atom from the DFT code's built-in PBE atom."}, "check_against_measurements": "This kind of step is unchecked, as the check had no such case. On 16 measured enthalpies of reductive elimination (of H2, CH4, SiH4 or a halogen, mostly from groups 13 and 14), ωB97M-V is off by a mean of 11 kJ/mol (3.7%), and passes the marks that were set beforehand.", "check_of_the_search": "Of 139 random reactions that were searched again, with 2.5 times the effort and other random starts, 0 of 263 species and 2 of 32 saddles came out over 4 kJ/mol lower. The largest fall in a barrier was 41 kJ/mol (13%). The reaction enthalpies moved by a mean of 0.1 kJ/mol (0.04%). That leaves out 1 whose repeat hadn't ended.", "products_less_reactants": {"enthalpy_at_298_K_kJ_per_mol": {"ωB97M-V": 61.4, "PBE0-D3(BJ)": 69.6, "r²SCAN-D4": 62.8, "ωB97M(2)": 65.0, "CCSD(T)": 63.3}, "agreement": "The 5 values agree on its sign. They span 8 kJ/mol, or 13% of ωB97M-V's.", "its_parts_kJ_per_mol": {"ωB97M-V electronic energy": 71.1, "spin–orbit shift": 0.0, "PBE0-D3(BJ) zero-point energy": -13.2, "heating to 298 K": 3.4}, "PBE0-D3(BJ)_entropy_at_298_K_J_per_mol_K": 193, "ωB97M-V_Gibbs_energy_at_1_bar_kJ_per_mol": {"298 K": 4, "500 K": -37, "700 K": -79}, "D3(BJ)_dispersion's_part_of_PBE0's_value_kJ_per_mol": 15.4}, "barrier": {"path": "One step, in the reactant's spin, in which a hydrogen moves from the alkyl group's second carbon to the ligand's donor atom, whose bond to that group breaks. No other mechanism was searched, and one may be faster.", "no_result": "In 32 tries the learned potential OrbMol-v2 found no saddle point that joins these reactants and products. That doesn't show that there is none."}, "species": [{"species": "Mg(NHtBu)2", "name": "bis(tert-butylamido)magnesium", "formula": "C8H20MgN2", "spin": "singlet", "starts_relaxed": {"by the learned potential": 32, "by DFT, until clearly higher": 2}, "in_PBE0-D3(BJ)": {"bonds_to_the_centre": [{"ligand": "NHtBu", "count": 2, "distances_Å": {"Mg–N": 1.898}, "bond_order": 0.42, "relaxed_force_constant_N_per_m": 262, "ligand's_intrinsic_charge_e": -0.8}], "angles_degrees": {"N–Mg–N": [177]}, "centre's_charge_e": {"intrinsic": 1.6, "Bader": 1.69}, "dipole_moment_D": 0.11, "highest_filled_level_eV": -5.67, "orbital_gap_eV": 5.02, "zero_point_energy_kJ_per_mol": 719.0, "entropy_at_298_K_J_per_mol_K": 514, "strongest_harmonic_infrared_bands_[cm⁻¹,km/mol]": [[1251, 189], [3001, 108], [3032, 124], [3112, 123], [3121, 188]], "atoms_Å": "Mg 0.000 0.000 0.000; C 3.540 0.673 -1.730; C 2.162 1.305 -1.512; C 1.911 2.347 -2.604; C 2.145 1.997 -0.153; N 1.121 0.296 -1.503; H 3.746 -0.059 -0.947; H 4.338 1.421 -1.732; H 3.565 0.152 -2.690; H 1.895 1.866 -3.585; H 0.942 2.826 -2.452; H 2.685 3.120 -2.621; H 1.171 2.469 0.029; H 2.899 2.781 -0.078; H 2.351 1.276 0.649; H 1.099 -0.198 -2.384; C -0.970 -0.089 3.877; C -0.795 -0.994 2.655; C 0.681 -1.354 2.513; C -1.603 -2.277 2.862; N -1.197 -0.313 1.439; H -0.382 0.823 3.756; H -0.662 -0.585 4.802; H -2.018 0.200 3.982; H 1.064 -1.881 3.388; H 1.289 -0.449 2.392; H 0.838 -2.011 1.649; H -1.308 -2.806 3.772; H -1.471 -2.946 2.009; H -2.667 -2.041 2.940; H -2.169 -0.043 1.491"}}, {"species": "Mg(NH2)(NHtBu)", "name": "amido(tert-butylamido)magnesium", "formula": "C4H12MgN2", "spin": "singlet", "starts_relaxed": {"by the learned potential": 32, "by DFT, until clearly higher": 1}, "in_PBE0-D3(BJ)": {"bonds_to_the_centre": [{"ligand": "NH2", "count": 1, "distances_Å": {"Mg–N": 1.888}, "bond_order": 0.44, "relaxed_force_constant_N_per_m": 273, "ligand's_intrinsic_charge_e": -0.81}, {"ligand": "NHtBu", "count": 1, "distances_Å": {"Mg–N": 1.896}, "bond_order": 0.42, "relaxed_force_constant_N_per_m": 264, "ligand's_intrinsic_charge_e": -0.8}], "angles_degrees": {"N–Mg–N": [178]}, "centre's_charge_e": {"intrinsic": 1.61, "Bader": 1.69}, "dipole_moment_D": 0.27, "highest_filled_level_eV": -5.77, "orbital_gap_eV": 4.96, "zero_point_energy_kJ_per_mol": 422.5, "entropy_at_298_K_J_per_mol_K": 417, "strongest_harmonic_infrared_bands_[cm⁻¹,km/mol]": [[281, 104], [809, 88], [1253, 97], [3112, 64], [3121, 89]], "atoms_Å": "Mg 0.000 0.000 0.000; N 1.503 1.126 -0.197; H 2.436 0.843 -0.455; H 1.529 2.124 -0.056; C -0.979 -1.313 2.454; C -1.949 -1.748 1.361; C -3.363 -1.302 1.742; C -1.920 -3.275 1.248; N -1.522 -1.125 0.123; H -0.994 -0.222 2.572; H 0.043 -1.635 2.217; H -1.231 -1.742 3.425; H -3.698 -1.758 2.677; H -4.069 -1.584 0.958; H -3.399 -0.216 1.849; H -2.235 -3.760 2.176; H -0.912 -3.615 0.999; H -2.590 -3.605 0.451; H -2.142 -1.380 -0.633"}}, {"species": "Me2C=CH2", "name": "isobutene", "formula": "C4H8", "smiles": "C=C(C)C", "spin": "singlet"}], "run_times": ["search over shapes, conformers and spins, with the learned potential OrbMol-v2, 3 runs (12 to 31 atoms): 18 to 140 s each on 4 vCPUs (AMD EPYC, Intel Xeon).", "PBE0-D3(BJ) relaxations and vibrations, in the DFT code (31 atoms): 241 s on 16 vCPUs (AMD EPYC).", "single points in four functionals, with PBE0's charges and bond orders, in the DFT code (31 atoms): 134 s on 16 vCPUs (AMD EPYC).", "PBE0-D3(BJ) relaxations and vibrations, in the DFT code (19 atoms): 125 s on 8 vCPUs (AMD EPYC).", "single points in four functionals, with PBE0's charges and bond orders, in the DFT code (19 atoms): 110 s on 8 vCPUs (AMD EPYC).", "PBE0-D3(BJ) relaxations and vibrations, in the DFT code (12 atoms): 16 s on 4 vCPUs (AMD EPYC).", "single points in four functionals, with PBE0's charges and bond orders, in the DFT code (12 atoms): 53 s on 4 vCPUs (AMD EPYC).", "CCSD(T) in a triple-zeta basis, and MP2 in a quadruple-zeta one, in the DFT code (31 atoms): 41 s on one H200.", "CCSD(T) in a triple-zeta basis, and MP2 in a quadruple-zeta one, in the DFT code (19 atoms): 270 s on 16 vCPUs (AMD EPYC).", "CCSD(T) in a triple-zeta basis, and MP2 in a quadruple-zeta one, in the DFT code (12 atoms): 16 s on 8 vCPUs (AMD EPYC).", "search for the saddle point, with the learned potential OrbMol-v2 (31 atoms): 902 s on 4 vCPUs (AMD EPYC)."]}